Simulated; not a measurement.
{"formula": "Ba2Zn3As2O2", "space_group": "I4/mmm", "property": "surface energy and band edges", "of": {"face": "(1 0 3)", "terminations": ["BaZn, with As at 0.82 Å beneath it as cut", "ZnO, with BaZn at 0.85 Å beneath it as cut"]}, "method": {"name": "r²SCAN on a slab, with HSE06 for the band edges that are marked so", "program": "dft", "known_error": "In our tests on ten faces, ionisation energies were on average 0.4 eV off in HSE06 and 0.8 in r²SCAN, and up to 1.1 and 1.7 too low (MgO), and seven faces' affinities 0.3 and 0.4 eV off on average, and up to 0.9 and 1.2; the surface energy is untested."}, "notes": ["The cut breaks 8.2 Ba–As (3.41 Å), 4.1 Ba–O (2.73 Å), 4.1 Zn–As (2.56 Å) and 2.0 Zn–O (2.08 Å) bonds per nm², besides 4.1 Zn–Zn (2.95 Å) contacts, for the two new faces together.", "The slab's two sides differ, so its energy and stress are their means, and any pair of numbers is in the order of the terminations.", "The slab is bare and stoichiometric. A learned potential (PET-OMat) chose its cut and starting positions, from which r²SCAN relaxed it, with its middle held. A reconstruction may have been missed.", "The remaining notes are on the crystal's structure and ground state.", "The gap of an oxide of Zn, Cd, In or tetravalent Sn in r²SCAN is often half the real one."], "structure": {"cell": {"a": 4.168, "c": 19.912}, "sites": [["Ba", "4e", 0, 0, 0.4113], ["Zn", "2a", 0, 0, 0], ["Zn", "4d", 0, 0.5, 0.25], ["As", "4e", 0, 0, 0.1752], ["O", "4c", 0, 0.5, 0]], "relaxed_in": "r²SCAN", "starting_structure": "a calculated one from the Materials Project", "slab": {"atoms": 45, "thickness_A": 17.6, "surface_cell": {"a": 4.17, "b": 11.94, "gamma": 100.1}}}, "values": {"mean_surface_energy_J_per_m2": 0.68, "ionisation_energy_eV": [3.01, 3.73], "electron_affinity_eV": [2.36, 3.08], "ionisation_energy_hse06_eV": [3.2, 3.85], "electron_affinity_hse06_eV": [2.12, 2.78], "mean_tensile_surface_stress_averaged_over_directions_N_per_m": 1.1, "outer_atoms_move_out_from_slab_middle_A": [{"Ba": -0.17, "Zn": -0.33}, {"Zn": -0.43, "O": -0.23}]}, "ground_state": {"method": "r²SCAN", "program": "dft", "energy_above_hull_meV_per_atom": 6, "magnetic_order": "none"}, "notes_on_the_results": {"notes": ["Another cut of this face gives 0.68 J/m²."]}, "run_times": {"this_property": ["The learned potential PET-OMat, first guess at the structure, which DFT may not use (9 atoms): 11 s on 4 vCPUs (AMD EPYC).", "The learned potential PET-OMat, screening and relaxations of candidate slabs, 3 runs (at most 128 atoms): from 91 s (1 face) to 7.0 min (13 faces) on 16 vCPUs (AMD EPYC), summing to 10 min.", "r²SCAN relaxation in a fixed cell, 2 runs (6 k-points, cell with vacuum): 57 s (54 atoms, 6 steps) and 79 s (72 atoms, 7 steps) on 16 vCPUs (AMD EPYC).", "r²SCAN single point, 4 runs: from 22 s (18 atoms, 96 k-points) to 4.8 min (72 atoms, 8 k-points, cell with vacuum) on 4 vCPUs, summing to 9.3 min.", "r²SCAN relaxation in a fixed cell, 8 runs (cell with vacuum): from 34 s (27 atoms, 12 k-points, 6 steps) to 2.5 min (108 atoms, 6 k-points, 7 steps) on 16 vCPUs (AMD EPYC), summing to 11 min.", "r²SCAN single point, 14 runs (cell with vacuum): from 20 s (54 atoms, 4 k-points) to 2.3 min (45 atoms, 65 k-points) on 16 vCPUs (AMD EPYC), summing to 14 min.", "r²SCAN single point, 6 runs: from 23 s (9 atoms, 189 k-points) to 1.7 min (9 atoms, 1,235 k-points) on 4 vCPUs (AMD EPYC), summing to 4.3 min.", "r²SCAN single point with band energies, 5 runs (cell with vacuum): from 1.7 min (45 atoms, 21 k-points, bands at 24 k-points) to 4.9 min (108 atoms, 8 k-points, bands at 17 k-points) on 16 vCPUs (AMD EPYC), summing to 14 min.", "r²SCAN single point with band energies (9 atoms, 147 k-points, bands at 1 k-point): 9 s on 4 vCPUs (AMD EPYC).", "HSE06 single point with band energies (9 atoms, 147 k-points, bands at 2 k-points): 21 s on 16 vCPUs (AMD EPYC).", "HSE06 single point, 5 runs (cell with vacuum): from 84 s (27 atoms, 8 k-points) to 4.7 min (72 atoms, 4 k-points) on 16 vCPUs (AMD EPYC), summing to 14 min.", "Together these used 18 vCPU-hours.", "These runs were for 5 cuts of its faces together."]}}